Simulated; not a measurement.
{"film": "amorphous In–Ga–Sn oxide (In:Ga:Sn = 4:1:1)", "defect": "an oxygen vacancy", "series": "Oxygen vacancies in amorphous In–Ga–Sn oxide (In:Ga:Sn = 4:1:1), from site to site", "method": "Plane-wave PAW DFT in our DFT code, at the one k-point (¼, ¼, ¼) and at the film's own fixed lattice. r²SCAN found the structures, with the middle of a smooth cutoff at 330 eV in the searches and then at 540 eV. HSE06, DD-PBE0 and HISS are single points at those structures, at 510 eV. DD-PBE0 has 1/ε∞ = 0.254 of exact exchange, by the film's calculated ε∞, and HISS is a double range-separated hybrid. An even number of electrons was relaxed without spin, and then tested for a lower magnetic state in r²SCAN, but in the hybrids only at saddles with a narrow gap. \"HSE06, relaxed\" is no single point, but has each structure converged again in HSE06. At each charge DFT relaxed starting structures about the site, and for a full shell that stayed there a learned potential proposed more. The lowest form at the site was taken, which needn't be the lowest in the cell. Where hops were searched, it then settled, step by step, into any lower minimum that it reaches with its electrons kept, either over less than 0.2 eV or, if that minimum is no hop away, by a way no higher than its lowest hop. Values are for the settled form unless they say otherwise. A vacancy lies at that O site of the perfect film which is left over when all O are matched to those by the least movement, so it can move while trapped electrons stay on some of the same metals. An ionised one often settles at another site, and its main level then includes that move. Annealing, which wasn't done, would let an ionised one find lower sites and the glass close up further about it, and so raise its levels. Where no other start held two electrons, some moved metals or an O by 1 to 3 Å to make room for them, and how fast such a form arises is unknown. A formation energy has the Fermi level at the conduction edge, counts O from ½O₂ and H from ½H₂ at rest, and has Kumagai and Oba's correction for a charge's images. A level (q/q′) is the Fermi level at which those charges tie. Levels are counted from the same method's conduction edge in the perfect cell, with its atoms at rest, so a negative one is in the gap and a positive one in the band. That edge is at Γ, from a 2×2×2 mesh. Electrons that spread over more than a quarter of the atoms are the band's, and give no value. Atoms' shares and charges, lengths and harmonic wavenumbers are r²SCAN's. A free energy adds the ideal gas and three modes for each atom that comes or goes, and no other change in the film's vibrations or edges. To see whether the glass itself had relaxed, each full shell's form was undone, with any missing O put back in the best of up to 25 holes. A form one hop away wasn't, and may include such a gain. It's the end of one of the lowest few hops, and others may end lower. A metal counts as bonded to O and to H within 2.65 and 2.45 Å for In, 2.35 and 2.2 Å for Ga and 2.6 and 2.35 Å for Sn. A bond to O is broken or made if it passes that by 0.15 Å on both sides. Coordinates are in Å from the O, the vacant site, the H or the middle of two H.", "film's_making": "The film is modelled by 6 cubic and periodic cells of 155 atoms, with no surface and no hydrogen of their own. They're fully oxidised (In at +3, Ga at +3, Sn at +4), so no cation dopes them, and they have no carriers. A learned potential cooled each from a melt, at 30 K/ps from 1,900 to 700 K, at no pressure. Its cations began mixed at random, and cells so small can't show whether they would separate. r²SCAN relaxed the cells to zero pressure, though a cube keeps a shear stress, mostly of 1 to 2 GPa, and aged them: it put a vacancy (neutral, and +2) or a proton at each O, or a hydride beside each metal atom, relaxed, undid that and relaxed again, and kept forms that were over 0.04 eV lower with no O–O or metal–metal bond. A wider search can still find lower ones. A sputtered or ALD film isn't made so, and its structure may differ.", "known_errors": "A random sample of defects was repeated, across some tens of amorphous oxides of In or Sn with various other cations. At the same structures, 34 r²SCAN levels differed in VASP by 0.03 eV, and 70 formation energies by 0.05 (root mean squares; 2 and 4% of the gap). From each method's conduction edge, 136 levels lay on average 0.53 eV higher in r²SCAN than in the RPA with G₀W₀'s edge, and 0.38 higher in HSE06 (20 and 14% of G₀W₀'s gap). DD-PBE0's and HISS's differed from the RPA's by 2 and 4% of it (root mean squares), though their gaps are 19 and 23% wider. None of those was a one-electron level, or that of a hydroxyl's own search. The following tests are of the same methods in amorphous In–Ga–Zn oxides, and not in this film. At 34 sites r²SCAN's search was repeated with twice the effort and another seed. Of their 60 forms, 49 kept their energy within 0.05 eV. Seven came out lower, by up to 0.4 eV (about 30% of r²SCAN's gap), and four higher, by up to 0.75. Forms in five compositions were relaxed again in cells eight times as large, in r²SCAN at the lower cutoff and with no new search. Some bare vacancies then gave their electrons to the band, and fell by 0.4 to 1.5 eV (30% of r²SCAN's gap or more), so the small cell can hold forms that a film wouldn't. They were all three neutral ones whose filled level lay within 0.3 eV of the conduction edge, three of 13 from there to 0.7, and seven of nine at +1 within 0.6, but none of 13 deeper forms. With electrons kept at the defect, 39 levels moved by 0.05 eV (root mean square; 4% of that gap), and 81 formation energies by 0.06, but 20 others, in which more than five atoms move over 0.5 Å, by 0.18 (15%). Where the ionised vacancy barely stays at its site, how far it settles depends on the search. ", "lab_check": "Nothing that this method gives for defects in this film has been checked against measurements. Against six measured amorphous oxides with Sn or Mg, HSE06's gaps were on average 31% too narrow, and HISS's and DD-PBE0's 12 and 15% off (root mean squares). What follows is of the same method in oxides of In, Ga and Zn alone. We found no measured thermodynamic level or formation energy of this defect in an amorphous film, so those and their trends with composition are unchecked. In crystalline ZnO, each method makes the vacancy deep, with no stable +1 charge, as is observed. Its filled level's depth there was 32% (1.0 eV) less than its absorption peak's energy in HSE06, which misses our bar of 0.8 eV, and 9 to 11% less in DD-PBE0 and HISS. With no bar set, 53 neutral vacancies' filled levels in amorphous InGaZnO₄ were compared with the mean optical depths of states in two sorts of transistor, which were put down to vacancies only by comparison with DFT. On average HSE06's were 17 and 31% too shallow, DD-PBE0's 36 and 13% too deep, and HISS's within 15%. HSE06's gap of amorphous InGaZnO₄ is 21% under measured ones, and DD-PBE0's and HISS's are 8 to 9% over.", "cell": {"atoms": "In40 Ga10 Sn10 O95", "side_Å": 12.74, "film's_density_g/cm³": 6.61}, "site": "cell 2, site 110 (In2Ga), an O that was chosen at random, apart from its cell's others", "that_O_in_the_perfect_film": {"its_metals_(and_how_many_O_each_has)": "Ga at 1.84 Å (4 O), In at 2.06 Å (5 O), In at 2.20 Å (6 O)", "Bader_charge_e": -1.28, "electron's_potential_energy_over_the_mean_at_O_eV": -0.01, "atoms_within_3.5_Å_xyz": "O 0.00 0.00 0.00; Ga -0.72 -0.62 -1.57; In -0.35 -1.13 1.69; In 0.26 1.97 0.93; O -2.25 0.49 -1.61; O 2.33 -1.07 1.30; O -0.12 0.76 2.84; O -1.26 -2.37 -1.27; O 2.26 1.98 0.15; O -1.86 2.15 1.13; O 0.28 -0.33 -3.08; O -2.48 -0.48 1.88; In -3.29 0.69 0.29"}, "cell's_gap_eV": {"r²SCAN": 1.25, "HSE06": 2.23, "DD-PBE0": 2.96, "HISS": 3.17, "HSE06, relaxed": 2.31}, "calculated_static_permittivity_in_the_correction": 15.8, "charges": [{"charge": "+2", "starting_structures": "26, of which 2 went to another place or bonding", "film's_change": {"furthest_move": "O by 1.15 Å", "move_over_0.5_Å": "10 O, 2 In and 3 Ga", "bonds_broken": "3 In–O, 2 Ga–O and 1 Sn–O", "bonds_made": "3 In–O, 3 Ga–O and 1 Sn–O"}, "atoms_within_3.5_Å_xyz": "In -0.34 -1.23 1.53; O -0.56 -1.87 -0.54; Ga -1.13 -0.84 -1.95; In 0.17 2.17 1.08; O 1.94 -1.13 1.13; O -1.94 0.82 -1.47; O -0.09 0.73 2.71; O 2.09 1.88 0.19; O -1.90 2.11 1.15; O -2.39 -0.54 1.85; O 0.15 -0.50 -3.22; In -3.30 0.62 0.28", "formation_energy_eV": {"r²SCAN": 2.91, "HSE06": 3.27, "DD-PBE0": 3.94, "HISS": 4.7, "HSE06, relaxed": 3.38}, "of_which_the_images'_correction_in_r²SCAN_eV": 0.17, "a_lower_form_one_hop_away": {"hop": "the vacancy moves", "barrier_in_r²SCAN_eV": 0.32, "formation_energy_eV": {"r²SCAN": 2.21, "HSE06": 2.69, "DD-PBE0": 3.36, "HISS": 4.13, "HSE06, relaxed": 2.81}}}, {"charge": "+1", "starting_structures": "3, of which 2 gave electrons to the conduction band", "trapped_electrons": {"of_the_highest_filled_level": "In with 5 O has 16% (and gains 0.29 e), Ga with 3 O has 15% (and gains 0.28 e)", "closest_of_those_metals": "In–Ga at 3.43 Å, against 3.32 in the perfect film"}, "film's_change": {"furthest_move": "O by 0.34 Å"}, "trapped_electrons'_Kohn–Sham_level_eV": {"r²SCAN": -0.34, "HSE06": -0.72, "DD-PBE0": -1.38, "HISS": -1.17, "HSE06, relaxed": -0.82}, "formation_energy_eV": {"r²SCAN": 3.99, "HSE06": 4.1, "DD-PBE0": 4.46, "HISS": 5.02, "HSE06, relaxed": 4.18}, "of_which_the_images'_correction_in_r²SCAN_eV": 0.1}, {"charge": "0", "starting_structures": "25, of which 6 gave electrons to the conduction band", "trapped_electrons": {"of_the_highest_filled_level": "Ga with 3 O has 19% (and gains 0.57 e), In with 5 O has 17% (and gains 0.54 e)", "closest_of_those_metals": "Ga–In at 2.88 Å, against 3.32 in the perfect film"}, "film's_change": {"furthest_move": "In by 0.25 Å"}, "atoms_within_3.5_Å_xyz": "Ga -0.65 -0.75 -1.40; In -0.31 -1.09 1.44; In 0.27 2.12 1.08; O -2.17 0.41 -1.56; O 2.31 -0.99 1.18; O -0.12 0.78 2.82; O 2.18 1.99 0.22; O -1.82 2.11 1.08; O 0.29 -0.37 -2.98; O -2.47 -0.48 1.87; O -1.25 -2.53 -1.39; In -3.31 0.66 0.28", "trapped_electrons'_Kohn–Sham_level_eV": {"r²SCAN": -0.69, "HSE06": -1.24, "DD-PBE0": -1.92, "HISS": -1.77, "HSE06, relaxed": -1.38}, "formation_energy_eV": {"r²SCAN": 3.76, "HSE06": 3.61, "DD-PBE0": 3.63, "HISS": 4.09, "HSE06, relaxed": 3.62}}], "level_(+2/0)_from_the_conduction_edge_eV": {"r²SCAN": 0.43, "HSE06": 0.17, "DD-PBE0": -0.16, "HISS": -0.3, "HSE06, relaxed": 0.12}, "that_level_with_the_lower_forms_one_hop_away_eV": {"r²SCAN": 0.78, "HSE06": 0.46, "DD-PBE0": 0.14, "HISS": -0.02, "HSE06, relaxed": 0.4}, "stable_charge_at_the_conduction_edge,_before_any_hop": {"r²SCAN": "+2", "HSE06": "+2", "DD-PBE0": "0", "HISS": "0", "HSE06, relaxed": "+2"}, "those_methods_agree_on_it": false, "levels_with_every_charge_at_the_chosen_site_eV": {"(+2/+1)": {"r²SCAN": 1.08, "HSE06": 0.84, "DD-PBE0": 0.52, "HISS": 0.32, "HSE06, relaxed": 0.8}, "(+1/0)": {"r²SCAN": -0.23, "HSE06": -0.5, "DD-PBE0": -0.83, "HISS": -0.93, "HSE06, relaxed": -0.57}}, "correlation_energy_U_there,_the_second_electron's_level_less_the_first's_eV": {"r²SCAN": -1.31, "HSE06": -1.33, "DD-PBE0": -1.35, "HISS": -1.25, "HSE06, relaxed": -1.37}, "notes": ["At charge +1, in r²SCAN, the highest filled level lies over the conduction edge or within 0.6 eV of it, so in a larger cell the band may take its electrons.", "In DD-PBE0, the other charge is the stable one after that hop."], "note_on_the_runs": "A run of rough relaxations has up to four, with the time of all and the steps of the longest.", "run_times": ["rough r²SCAN relaxations of a search, in our DFT code, 33 runs (154 to 155 atoms): 55 to 2,242 s each on 4 vCPUs (AMD EPYC, Intel Xeon).", "relaxations with a learned potential, and not DFT, 2 runs (154 atoms): 6 to 8 s each on one shared H100.", "r²SCAN relaxation and single point, in our DFT code, 4 runs (154 to 155 atoms): 309 to 697 s each on 8 vCPUs (AMD EPYC, Intel Xeon).", "single points in HSE06, DD-PBE0, HISS, with the search for lower states, in our DFT code, 4 runs (154 to 155 atoms): 40 to 153 s each on one H100.", "HSE06 relaxation and single point, in our DFT code, 4 runs (154 to 155 atoms): 23 to 61 s each on one H100.", "the molecule O₂ in each method, in our DFT code (2 atoms): 59 s on one H200.", "r²SCAN force constants by finite differences, in our DFT code (155 atoms): 492 s on 8 vCPUs (Intel Xeon).", "single points in r²SCAN, HSE06, DD-PBE0, HISS, with the search for lower states, in our DFT code (155 atoms): 131 s on one H100.", "single points in HSE06, with the search for lower states, in our DFT code (155 atoms): 38 s on one H100."]}